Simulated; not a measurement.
{"formula": "La4SeS3", "space_group": "Cmmm", "property": "band gap", "method": {"name": "HSE06, without phonons or spin–orbit coupling", "program": "dft", "known_error": "In our tests HSE06 closed several narrow gaps, of up to 0.3 eV, and an optical one of 0.75 eV. A zero can also be false where the real crystal has a lower symmetry."}, "notes": ["The calculation keeps the crystal's symmetry, so it could miss a gap that needs orbitals or charges to order, or atoms to pair."], "structure": {"cell": {"a": 8.382, "b": 11.845, "c": 4.184}, "sites": [["La", "4g", 0.238, 0, 0], ["La", "4j", 0, 0.244, 0.5], ["Se", "2c", 0.5, 0, 0.5], ["S", "2d", 0, 0, 0.5], ["S", "4e", 0.25, 0.25, 0]], "relaxed_in": "r²SCAN+rVV10", "starting_structure": "a calculated one from the Alexandria database"}, "values": {"band_gap_eV": 0.0}, "ground_state": {"method": "r²SCAN+rVV10", "program": "dft", "energy_above_hull_meV_per_atom": 4, "band_gap_eV": 0.0, "magnetic_order": "none"}, "run_times": {"this_property": ["HSE06 single point with band energies (8 atoms, 105 k-points, bands at 11 k-points): 4.4 min on 16 vCPUs (AMD EPYC)."]}}